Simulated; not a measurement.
{"title": "On bare monoclinic HfO₂(-111), WCl₆ converts the oxide: one Hf atom leaves with Cl ligands, and the rest of the reagent stays", "sort": "conversion", "process": "A model of a step in thermal atomic layer etching. Materials and reagents are varied systematically, so this pair needn't be a known or workable etch.", "surface": "bare monoclinic HfO₂(-111). The reacting atom is one of the top Hf atoms, chosen for its low coordination. It starts with 6 O as neighbours.", "notation": "Each energy is that of its equation's right side less the left, so it's negative where energy is released. What isn't in square brackets is a gas.", "series": [{"series": "On oxides, WCl₆ converts the oxide: a metal atom leaves with Cl ligands, and the rest of the reagent stays", "what_changes": "the surface", "here": "bare monoclinic HfO₂(-111)"}, {"series": "On bare monoclinic HfO₂(-111), a reagent converts the oxide: one Hf atom leaves with Cl ligands, and the rest of the reagent stays", "what_changes": "the reagent", "here": "WCl₆"}], "method": {"slab": "The slab was cut from the bulk crystal, with 3 trilayers, of which the lowest is held. Its back is bare and relaxed. For this record DFT relaxed all but the 36 held atoms of the slab's 108 (Hf₃₆O₇₂), in a periodic cell of 11.87 by 12.09 Å at 114° (1.31 nm²) that is 27.5 Å high.", "dft": "Plane-wave PAW DFT in our DFT code, with a cutoff of 570 eV (around which the plane waves fade out), the Γ point alone, Gaussian smearing of 0.02 eV and a dipole correction. Each gas is one molecule in a box, at the same cutoff. Structures were converged on r²SCAN+rVV10's own forces, to 0.03 eV/Å unless a doubt says otherwise, by our optimiser, in which a learned potential only chooses the next point. Each energy is then a single point with a search for lower electronic states, magnetic ones included. The values in HSE06-D3(BJ), rev-vdW-DF2, RPBE and ωB97M-V are such single points on r²SCAN+rVV10's structures, and not those methods' own minima or saddles. RPBE has no dispersion term, so can put a state that dispersion binds, as it does a large adsorbed molecule, far too high.", "search": "Each changed surface was searched with the potential PET-MAD-S 1.6, learned from r²SCAN without spin, with D3(BJ) added, in 432 relaxations from random starts, short hot dynamics, ligands placed anew and hops of anions. Only forms in which every ligand is whole and bonded to some metal atom or the new centre, and no other metal atom has moved by over 1.6 Å, were counted. Those counts include a deeper search, from new starts and with more moves of anions, for the surface with 1 W in place of its Hf atom, and 2 Cl adsorbed. Molecules' shapes and spins were searched with the learned potential OrbMol-v2. DFT relaxed the lowest one or few of each, and its own lowest is given. A lower form may exist."}, "known_errors": ["This sort of step hasn't been checked against measurements on surfaces.", "A search with twice the effort and another seed led DFT to a form of one of the changed surfaces over 0.1 eV lower in 11 of 46 repeated cases (by up to 1.33 eV). Those repeats were made without any deeper search. On halides, slabs with 1.5 to 2.1 times the atoms changed 12 cases' energies by 0.076 eV on average (2.1% of their mean size), and by at most 0.22. VASP, on the same structures and where it found the same total moments, changed 26 cases' energies by 0.035 eV on average (1.3% of their mean size), and by at most 0.18. A finer k-mesh changed 24 cases' energies by 0.007 eV on average (0.2% of their mean size), and by at most 0.08.", "With two or more ligands on the atom, one search alone can miss a far lower form. ", "Molecules and crystals passed our check of the changes between like cases, against measured or tabulated enthalpies, which include the vibrations that these energies lack. r²SCAN+rVV10's mean errors, with their shares of the enthalpies' mean size, were 0.17 eV (5%) for 19 sublimations of halides, 0.10 eV (9%) for 13 gaseous dimers and adducts, 0.31 eV (33%) for 9 gas reactions that each exchange two to four F for Cl (half of it from InF₃ alone) and 0.33 eV (35%) for 4 reactions that form gaseous acetylacetonates. In the first two groups its values mostly lie above the enthalpies. On r²SCAN+rVV10's structures the four shares were 4, 8, 50 and 52% in HSE06-D3(BJ); 11, 10, 39 and 46% in rev-vdW-DF2; 43, 42, 41 and 53% in RPBE; 4, 5, 35 and 24% in ωB97M-V.", "Energies are electronic ones, extrapolated to no smearing, with no zero-point, thermal or entropy terms and no spin–orbit coupling. They hold for this slab and coverage, and the slab's size wasn't varied for this case.", "These are differences between minima. No barrier was calculated, nor any decomposition of the ligands, and each gas is the one written molecule, though some would condense or form larger ones.", "A conversion counts from the free reagent and the bare surface, so it includes the binding of all that stays. The merely adsorbed reagent may lie far lower, so a negative value doesn't show that the oxide is etched."], "values": [{"quantity": "energy of the conversion", "definition": "[the starting surface] + WCl₆ → [the surface with 1 W in place of its Hf atom, and 2 Cl adsorbed] + HfCl₄", "eV": {"r²SCAN+rVV10": -2.15, "HSE06-D3(BJ)": -2.24, "rev-vdW-DF2": -1.79, "RPBE": -1.41, "ωB97M-V": -2.58}, "agreement": "The 4 methods with dispersion agree on the sign, and span 0.79 eV, or 37% of r²SCAN+rVV10's value. RPBE, without dispersion, has the same sign as r²SCAN+rVV10."}], "states": {"about": "All of these are r²SCAN+rVV10's, unless a key names another method. An atom's number is its place in the cell, and a bonded neighbour is any atom within about 1.3 times the sum of the covalent radii. A slab's gap and edges are those of the whole thin slab at its k-points, surface states and underside included, so they aren't the material's own. Where a molecule has no bound empty level, its LUMO is a state of its box. The dipole is the whole cell's, and is positive where its positive end is on top. Numbers differ from state to state. Positions are those of the reacting atom, its ligands and their bonded neighbours, or of the atoms around a vacancy, with the vacuum along +z.", "each": [{"state": "the starting surface", "formula": "Hf₃₆O₇₂", "bonded_neighbours_Å": {"Hf99": "O106 1.97, O75 1.99, O96 2.11, O78 2.24, O102 2.26, O105 2.26"}, "bonds_that_tie_it_to_the_surface_Å": {"Hf99": [1.97, 1.99, 2.11, 2.24, 2.26, 2.26]}, "bader_charges_e": {"Hf99": 2.69}, "gap_eV": {"r²SCAN+rVV10": 4.56, "HSE06-D3(BJ)": 5.67}, "band_edges_from_the_vacuum_eV": {"r²SCAN+rVV10": {"highest_filled": -6.86, "lowest_empty": -2.3}, "HSE06-D3(BJ)": {"highest_filled": -7.54, "lowest_empty": -1.87}}, "dipole_e_Å": 0.0, "positions_Å": "O75 -0.26 2.71 12.28; O78 -3.05 3.57 12.62; O96 0.09 5.15 13.83; Hf99 -1.19 3.47 13.87; O102 -2.40 1.60 14.22; O105 -2.34 5.36 14.33; O106 0.33 2.60 14.77"}, {"state": "WCl₆", "formula": "WCl₆", "bonded_neighbours_Å": {"W1": "Cl2 2.29, Cl6 2.29, Cl4 2.29, Cl7 2.29, Cl5 2.29, Cl3 2.29"}, "bader_charges_e": {"W1": 2.55, "Cl7": -0.42}}, {"state": "the surface with 1 W in place of its Hf atom, and 2 Cl adsorbed", "formula": "Hf₃₅WO₇₂Cl₂", "other_starts_relaxed_by_dft_lie_higher_by_eV": [0.01, 0.08, 0.08], "bonded_neighbours_Å": {"W108": "O105 1.79, O75 1.83, O96 1.91, O104 2.04, O78 2.10, O101 2.13"}, "bonds_that_tie_it_to_the_surface_Å": {"W108": [1.79, 1.83, 1.91, 2.04, 2.1, 2.13]}, "ligands'_bonds_to_metal_atoms_Å": ["Cl: Cl109–Hf90 2.53, Cl109–Hf97 3.11", "Cl: Cl110–Hf88 2.42"], "bader_charges_e": {"W108": 3.08, "Cl109": -0.71, "Cl110": -0.69, "sum over the ligands": -1.4}, "gap_eV": {"r²SCAN+rVV10": 2.82, "HSE06-D3(BJ)": 3.82}, "band_edges_from_the_vacuum_eV": {"r²SCAN+rVV10": {"highest_filled": -7.61, "lowest_empty": -4.79}, "HSE06-D3(BJ)": {"highest_filled": -8.28, "lowest_empty": -4.46}}, "dipole_e_Å": -0.55, "positions_Å": "O75 -0.34 2.78 12.27; O78 -2.90 3.58 12.56; Hf88 2.09 5.69 13.47; Hf90 1.42 -1.62 13.46; O96 0.02 5.01 13.51; Hf97 4.44 -0.21 13.94; O101 -2.31 1.79 14.17; O104 -2.23 5.16 14.31; O105 0.08 2.72 14.74; W108 -1.16 3.53 13.73; Cl109 1.88 -0.48 15.67; Cl110 1.73 6.00 15.85"}, {"state": "HfCl₄", "formula": "HfCl₄", "bonded_neighbours_Å": {"Hf1": "Cl5 2.30, Cl4 2.30, Cl2 2.30, Cl3 2.30"}, "bader_charges_e": {"Hf1": 2.39, "Cl2": -0.6, "Cl3": -0.6, "Cl4": -0.6, "Cl5": -0.6}, "homo_lumo_gap_eV": {"r²SCAN+rVV10": 5.88, "HSE06-D3(BJ)": 6.82}, "positions_Å": "Hf1 7.74 7.34 7.63; Cl2 6.15 6.39 6.27; Cl3 7.35 9.60 7.80; Cl4 7.63 6.39 9.72; Cl5 9.83 6.98 6.74"}]}, "run_times": ["r²SCAN+rVV10 relaxation in our DFT code, with the learned potential PET-MAD choosing the steps, 5 runs (108 to 110 atoms): 40 to 147 s each on 16 vCPUs (AMD EPYC, Intel Xeon).", "r²SCAN+rVV10 single point in our DFT code, with a search for lower electronic states, 5 runs (108 to 110 atoms): 88 to 200 s each on 16 vCPUs (AMD EPYC, Intel Xeon).", "search for low forms with the learned potential PET-MAD and D3(BJ), 3 runs (110 to 111 atoms): 1,558 to 2,890 s each on 16 vCPUs (AMD EPYC, Intel Xeon).", "search for low forms with the learned potential PET-MAD and D3(BJ), 2 runs (108 to 111 atoms): 1,807 to 2,414 s each on 32 vCPUs (AMD EPYC).", "rev-vdW-DF2 single point in our DFT code, with a search for lower electronic states, 2 runs (108 to 110 atoms): 42 to 56 s each on 16 vCPUs (AMD EPYC).", "RPBE single point in our DFT code, with a search for lower electronic states, 2 runs (108 to 110 atoms): 43 to 59 s each on 16 vCPUs (AMD EPYC).", "HSE06-D3(BJ) single point in our DFT code, with a search for lower electronic states, 2 runs (108 to 110 atoms): 19 to 26 s each on one H200.", "ωB97M-V single point in our DFT code, with a search for lower electronic states, 2 runs (108 to 110 atoms): 45 to 54 s each on one H200.", "search for a molecule's low forms with the learned potential OrbMol-v2, 2 runs (5 to 7 atoms): 9 to 17 s each on 8 vCPUs (Intel Xeon).", "r²SCAN+rVV10 relaxation of a molecule in our DFT code, with the learned potential OrbMol-v2 choosing the steps, 2 runs (5 to 7 atoms): 17 to 18 s each on 16 vCPUs (AMD EPYC).", "r²SCAN+rVV10 single point of a molecule in our DFT code, with a search for lower electronic states, 2 runs (5 to 7 atoms): 41 to 52 s each on 8 vCPUs (AMD EPYC).", "rev-vdW-DF2 single point of a molecule in our DFT code, with a search for lower electronic states, 2 runs (5 to 7 atoms): 23 to 26 s each on 8 vCPUs (AMD EPYC).", "RPBE single point of a molecule in our DFT code, with a search for lower electronic states, 2 runs (5 to 7 atoms): 12 s each on 8 vCPUs (AMD EPYC).", "HSE06-D3(BJ) single point of a molecule in our DFT code, with a search for lower electronic states (7 atoms): 8 s on one H200.", "ωB97M-V single point of a molecule in our DFT code, with a search for lower electronic states, 2 runs (5 to 7 atoms): 16 to 18 s each on one H200.", "HSE06-D3(BJ) single point of a molecule in our DFT code, with a search for lower electronic states (5 atoms): 12 s on one H100."]}